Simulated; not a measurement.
{"fragment": "MoO2Cl2", "formula": "MoO2Cl2", "covered_by": "NH*, 8 in the cell, or 7.1 a nm²", "face": "Mo(110)", "about": "Part of a network of reactions for the thermal atomic layer deposition of Mo on itself. The slab was cut from the crystal at rev-vdW-DF2's lattice (a = 3.149 Å), and is 6.7 Å thick, with its lowest 50% of atoms held. In rev-vdW-DF2's tests of this slab with Cl, CO and an adatom, a finer k-mesh than the energies' moved an energy of adsorption by up to 0.03 eV (1.5%), a wider cell (where the site was the same) by 0.02 eV (0.8%), and more held layers by 0.02 eV (0.9%), where the percentages are of those energies' mean size. ", "method": "Plane-wave PAW DFT in our DFT code. rev-vdW-DF2 made the structures and vibrations, from starts that learned potentials proposed, and r²SCAN+rVV10, optB88-vdW and RPBE are single points on those structures. optB88-vdW is close kin to rev-vdW-DF2, so their agreement shows little. RPBE has no dispersion, so it binds large fragments too weakly, to the slab and to each other. A star marks what is adsorbed. Energies are electronic, with no zero-point energy unless they say so. PET-MAD ran with D3 dispersion. The slab is Mo64, with its lowest 32 atoms held, in a cell of 1.12 nm² by 22.5 Å, with a dipole correction. Its k-mesh is 2×2 shifted for structures and 3×3 for energies, which are extrapolated from a Gaussian smearing of 0.2 eV. Each energy had a search for lower electronic states. rev-vdW-DF2's also tested for a magnet, and the other methods have spin only where it found one. In a bond or a structure the slab's atoms are marked (s) and the layer's (l), and z is from the slab's highest atom under the layer alone. Atoms count as bonded within 1.22 times the sum of their covalent radii plus 0.1 Å, and hollows of different stacking aren't told apart. Wavenumbers are with the slab held still, so by the reduced mass the stretch of a bond to one of its atoms is too low, by up to about half where that atom is much the lighter. The layer is held still too, so the stretch of a heavy atom's bond to one of its light atoms can be several times too low. The layer's copies are spectators, and whatever the equation names is added to them. Every structure has that same count, which stay whole on the slab but are arranged anew, and its energy is taken against the layer alone, as its own search arranged it, which needn't be the lowest way. What is added can squeeze the spectators into the rest of a small cell, which can cost more than on a wide face at this coverage. Only a metal atom that is added, bare or in a complex, may bond to spectators, and not if one of its ligands is their like. Any other bond to one counts as another species, and so as another step. Whether such a layer would form, or last at a process's temperature, isn't tested here.", "the_layer_alone_in_rev-vdW-DF2": {"copies_by_their_bonds": {"N to 3 Mo": 6, "N to 4 Mo": 2}}, "known_errors": ["Against 9 binding energies of H, O and small molecules on Ru, Rh and Ir, derived from measurements, the mean absolute error was 0.33 eV (29% of the mean size) in rev-vdW-DF2, 0.49 (43%) in r²SCAN+rVV10, 0.33 (29%) in optB88-vdW and 0.29 (25%) in RPBE. In rev-vdW-DF2, all of them were too strong. RPBE's error is mostly that of NH₃ and two alkanes, which it binds too weakly or not at all. In rev-vdW-DF2, 7 differences between them of over 0.2 eV (0.61 on average) were 25% off, and 100% had the right sign. So rev-vdW-DF2 missed our pass mark (0.2 eV and 25%, with differences under 50% off and 85% right in sign). Trends between faces are barely tested. No measured case had a halogen, a precursor or a large ligand, or was on Mo or a compound.", "In all 26 whole reactions that were checked against tabulated enthalpies (of metal halides, carbonyls and RuO₄), all four methods put the way from the gaseous precursor to the film too far uphill, by a mean 1.6 to 1.9 eV a molecule (47% to 57% of the mean size). Their spread doesn't show this error, and how it's shared among the steps is unknown.", "That check is of clean faces. Among spectators only two values were checked, water's binding among O on Ru and CO's barrier to burning among O on Rh (with 0.44 of a layer, against the measured 0.5), and the mean absolute error was 0.18 eV (20% of the mean size) in rev-vdW-DF2, 0.33 (37%) in r²SCAN+rVV10, 0.18 (21%) in optB88-vdW and 0.27 (30%) in RPBE. These are too few for a pass.", "A lower arrangement may exist. A fragment that is no step's reactant has seldom had such a start.", "Of 161 random states and tops on covered faces, a search twice as long from another seed found one lower by over 0.1 eV for 29 (18%), by 1.12 eV at most, and only a higher one for 25. It found one for 1 of the 2 that had none.", "In 14 random cases with no spin in the narrower cells, VASP's r²SCAN+rVV10 gave the saddles' heights over their two ends within 0.008 eV of this program's on average (1.0% of their mean size), and 0.04 eV at worst."], "search": "The learned potential PET-MAD relaxed 56 starts, and then 32 changes to the lowest. The starts brought the free molecule down onto the layer or into a hole in it, or took its poses from the clean face, so a lower form may lie behind a barrier. Some were set aside, as it broke up (7 starts). Another learned potential relaxed the lowest again. DFT relaxed 6 of the proposed structures. The given state is from one that was taken from the path of a step.", "reaction": "MoO2Cl2(g) → MoO2Cl2*", "its_energy_eV": {"covered": {"rev-vdW-DF2": -4.44, "r²SCAN+rVV10": -4.85, "optB88-vdW": -4.34, "RPBE": -2.1, "range": "2.75 eV, 70% of their mean size (0.51 eV without RPBE)", "signs": "agree"}, "clean": {"rev-vdW-DF2": -4.99, "r²SCAN+rVV10": -5.57, "optB88-vdW": -4.94, "RPBE": -2.88}}, "rise_from_the_clean_face_eV": {"rev-vdW-DF2": 0.55, "r²SCAN+rVV10": 0.72, "optB88-vdW": 0.61, "RPBE": 0.78, "range": "0.23 eV, 35% of their mean size (0.17 eV without RPBE)", "signs": "agree"}, "entrance": "PET-MAD pressed the molecule through the layer onto the slab and lifted it off in several ways, and DFT relaxed only the highest point of the lowest one or two, with the height of its centre held and springs that keep its bonds from stretching far, which can raise it. A point whose layer then moved by over 0.8 Å is passed over, so the easiest way in may be lower. It lay 4.3 Å from the slab, and at -0.72 eV against the free molecule in rev-vdW-DF2. So no clear barrier over the gas was seen, but the potential may hide one further in.", "in_rev-vdW-DF2": {"bonded": "Mo to 4 Mo; Cl to 2 Mo; O to 3 Mo (×2)", "bonded_on_the_clean_face": "Mo to 4 Mo; Cl to 3 Mo; Cl to 2 Mo; O to 3 Mo; O to 2 Mo", "bonds_to_the_slab_Å": {"Mo1–Mo(s)": [2.51, 2.56, 2.88, 3.01], "Cl2–Mo(s)": [2.59, 2.85], "O4–Mo(s)": [2.12, 2.12, 2.19], "O5–Mo(s)": [2.1, 2.13, 2.19]}, "own_bonds_Å": {"Mo1–Cl2": 2.53, "Mo1–Cl3": 2.35, "Mo1–O4": 2.06, "Mo1–O5": 2.11}, "bader_charge_e": -2.34, "bader_charges_e": {"Mo1": 1.07, "Cl2": -0.6, "Cl3": -0.6, "O4": -1.11, "O5": -1.09}, "work_function_eV": {"the_layer_alone": 3.26, "with_it": 4.09}, "wavenumbers_cm-1": "67 85 90 139 156 170 199 244 309 337 375 398 429 483 488", "to_the_nearest_spectators_Å": ["O5–N(l) 2.84", "O4–N(l) 3.28", "Cl2–N(l) 3.29"], "structure_Å": "Mo1 0.00 0.00 1.79; Cl2 2.48 -0.14 2.25; Cl3 -0.46 1.51 3.53; O4 0.26 -1.96 1.22; O5 -2.03 -0.18 1.25; Mo(s) 1.88 -1.18 -0.04; Mo(s) 0.88 1.41 -0.08; Mo(s) -0.96 -1.12 -0.30; Mo(s) -1.85 1.49 -0.06; Mo(s) 3.74 1.01 -0.03; Mo(s) 0.02 -3.63 -0.07; Mo(s) -3.66 -0.74 -0.09; N(l) -3.12 2.44 1.22; N(l) -0.43 -5.17 1.23; N(l) 5.50 0.14 0.96"}, "doubts": ["Some of these results are doubtful; see the notes after them."], "notes_on_the_results": {"doubts": ["In rev-vdW-DF2 1 of 6 starts of MoO2Cl2* didn't stay as they were. The lowest of those became MoO2Cl* + Cl*, 0.76 eV above the given state, which may be short-lived.", "On PET-MAD 7 of 56 starts of MoO2Cl2* broke up, so it may split where it reaches the slab, as most of those starts put it in a ready hole in the layer. Its state is only the lowest that stayed whole.", "On PET-MAD 51 of 64 starts of MoO2Cl2* on the clean face broke up, so it may split as it lands. Its state is only the lowest that stayed whole."]}, "run_times": ["a search for a fragment's layers with the learned potential PET-MAD (100 atoms): 1,037 s on 16 vCPUs (AMD EPYC).", "anneals by molecular dynamics, and relaxations with a learned potential, and not DFT (80 atoms): 88 s on one shared H100.", "relaxations with a learned potential, and not DFT, 2 runs (80 to 85 atoms): 1 to 2 s each on one shared H100.", "rev-vdW-DF2 relaxation of a slab in our DFT code, 11 runs (80 to 85 atoms): 45 to 240 s each on 16 vCPUs (AMD EPYC).", "rev-vdW-DF2 single point on a slab in our DFT code, with a search for lower electronic states, 6 runs (80 to 85 atoms): 21 to 436 s each on 16 vCPUs (AMD EPYC).", "a search for a fragment's poses with the learned potential PET-MAD (69 atoms): 303 s on 16 vCPUs (AMD EPYC).", "a search for a fragment's poses among spectators with the learned potential PET-MAD, 2 runs (85 atoms): 677 to 790 s each on 16 vCPUs (AMD EPYC).", "r²SCAN+rVV10 single point on a slab in our DFT code, with a search for lower electronic states, 4 runs (80 to 85 atoms): 140 to 464 s each on 16 vCPUs (AMD EPYC).", "optB88-vdW single point on a slab in our DFT code, with a search for lower electronic states, 4 runs (80 to 85 atoms): 39 to 232 s each on 16 vCPUs (AMD EPYC).", "RPBE single point on a slab in our DFT code, with a search for lower electronic states, 4 runs (80 to 85 atoms): 36 to 277 s each on 16 vCPUs (AMD EPYC).", "rev-vdW-DF2 force constants of an adsorbate by finite differences in our DFT code (85 atoms): 652 s on 16 vCPUs (AMD EPYC).", "rev-vdW-DF2 relaxation with a molecule's height held in our DFT code, with the learned potential PET-MAD choosing the steps, 2 runs (85 atoms): 241 to 279 s each on 16 vCPUs (AMD EPYC)."]}